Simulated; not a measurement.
{"formula": "Mg4Pd5Bi4", "space_group": "R3m", "property": "plasma frequency and Fermi velocity", "method": {"name": "r²SCAN", "program": "The DFT code and BoltzTraP2 26.3.1", "known_error": "In our tests on 28 metals, its plasma frequencies missed the measured ones by 13% in the median and were mostly too high, most of all in the magnets Fe and FeSn, at 1.7 and 2.6 times the measured."}, "notes": ["BoltzTraP2 interpolated the bands from 515 irreducible k-points. The sums over the Fermi surface are at 300 K, without spin–orbit coupling. The plasma frequency is Drude's, unscreened. All electrons are taken to have one mean free path λ, which isn't calculated. Correlations that make electrons heavier are left out."], "values": {"plasma_frequency_eV": 4.5, "rms_fermi_velocity_1e5_m_per_s": 6.99, "resistivity_times_mean_free_path_1e-16_ohm_m2": 17.6, "lowest_plasma_frequency_eV": 3.49, "highest_plasma_frequency_eV": 4.93, "resistivity_times_mean_free_path_along_best_axis_1e-16_ohm_m2": 14.8, "resistivity_times_mean_free_path_along_worst_axis_1e-16_ohm_m2": 28.6}, "structure": {"cell": {"a": 4.615, "c": 44.866}, "sites": [["Mg", "3a", 0, 0, 0], ["Mg", "3a", 0, 0, 0.2455], ["Mg", "3a", 0, 0, 0.4963], ["Mg", "3a", 0, 0, 0.7471], ["Pd", "3a", 0, 0, 0.0604], ["Pd", "3a", 0, 0, 0.3111], ["Pd", "3a", 0, 0, 0.5608], ["Pd", "3a", 0, 0, 0.8086], ["Pd", "3a", 0, 0, 0.934], ["Bi", "3a", 0, 0, 0.1227], ["Bi", "3a", 0, 0, 0.3735], ["Bi", "3a", 0, 0, 0.6245], ["Bi", "3a", 0, 0, 0.8705]], "relaxed_in": "r²SCAN", "starting_structure": "a calculated one from the Open Quantum Materials Database"}, "ground_state": {"method": "r²SCAN", "program": "dft", "energy_above_hull_meV_per_atom": 16, "magnetic_order": "none"}, "notes_on_the_results": {"notes": ["The plasma frequency is 4.93 eV in the ab plane and 3.49 along c, with a root mean square of 4.50. On their own k-mesh, these sums have 0.34 states per eV and atom at the Fermi level.", "The resistivity times λ is 14.8 × 10⁻¹⁶ Ω m² in the ab plane and 28.6 along c, with a harmonic mean of 17.6."]}, "run_times": {"this_property": ["r²SCAN single point with band energies, 7 runs (13 atoms, 196 k-points): from 15 s (bands at 42 k-points) to 94 s (bands at 515 k-points) on 16 vCPUs, summing to 5.0 min.", "BoltzTraP2, band interpolation and Boltzmann transport, 4 runs (13 atoms, 9 bands): from 6 s (42 irreducible k-points) to 7 s (515 irreducible k-points) on 4 vCPUs (AMD EPYC), summing to 25 s.", "Together these used 81 vCPU-minutes."]}}